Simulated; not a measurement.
{"formula": "Sr2MgAsP", "space_group": "Cmc2_1", "property": "second-order optical susceptibility", "method": {"name": "r²SCAN perturbation theory to third order, for the electrons at low frequency with the ions held, on the structure from r²SCAN+rVV10", "program": "The DFT code, with our own scripts for the figures over directions", "known_error": "In our tests on CdTe, ZnGeP₂, GaAs and ZnO, whose gaps in r²SCAN are under 1.5 eV, the largest entries were 1.2, 1.2, 1.35 and 3.2 times those measured with infrared light (ZnO's by Zu et al., arXiv:2304.14532), and a smaller entry was far rougher."}, "notes": ["The response has local fields but no excitons, and keeps r²SCAN's own gap, which is about 1.5 eV on its k-mesh, though a mesh can miss the band edges.", "d is half of χ⁽²⁾, in Voigt's notation with x, y and z along a, b and c. Symmetry, and Kleinman's at low frequency, gives the entries that aren't listed, and all change sign in the inverted crystal.", "A powder's d is Kurtz and Perry's root mean square over orientations, which ignores phase matching. The largest d is a size, without its sign.", "The remaining notes are on the crystal's structure and ground state.", "The gap in r²SCAN+rVV10 is typically 20 to 30% too narrow, by our tests."], "structure": {"cell": {"a": 4.363, "b": 16.485, "c": 7.674}, "sites": [["Sr", "4a", 0, 0.0396, 0], ["Sr", "4a", 0, 0.2067, 0.3433], ["Mg", "4a", 0, 0.4039, 0.1506], ["As", "4a", 0, 0.4388, 0.7984], ["P", "4a", 0, 0.1701, 0.7307]], "relaxed_in": "r²SCAN+rVV10", "starting_structure": "a calculated one from the Open Quantum Materials Database"}, "values": {"powder_d_pm_per_V": 2.91, "largest_d_with_pump_and_harmonic_polarised_alike_pm_per_V": 4.85, "light_polarised_for_that_d": "at θ = 56° from z and φ = 90° from x", "d_pm_per_V": {"d32": -4.37, "d33": 1.08, "d31": -1.04}, "refractive_indices_for_light_polarised": {"along a": 2.682, "along b": 2.639, "along c": 2.703}, "miller_ratio_pm_per_V": 0.012}, "ground_state": {"method": "r²SCAN+rVV10", "program": "dft", "energy_above_hull_meV_per_atom": 0, "magnetic_order": "none"}, "notes_on_the_results": {"notes": ["Miller's ratio is the powder's d over the cube of the mean linear susceptibility. The run bounds its own numerical error at 0.04 pm/V in an entry of d."]}, "run_times": {"this_property": ["r²SCAN DFPT Raman tensors and χ⁽²⁾ with their ground state (10 atoms, 108 k-points, 726-point k-mesh for the density and further k-points of its own for the field's response): 5.6 min on 16 vCPUs (AMD EPYC)."]}}